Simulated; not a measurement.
{"material": "amorphous SiO₂/largely crystalline HfO₂ with an oxide layer of 50% B and 50% V", "family": "dipole layers between amorphous silica and largely crystalline hafnia", "design": {"dopant": "B", "codopant": "V", "share": 50}, "added_cations_1e14_per_cm2": {"B": 3.63, "V": 3.63}, "method": "Learned potentials made this structure. NEP89 quenched the two films, and PET-MAD relaxed them, and then, with every mass set to 25 u, melted the middle of the stack at 5000 K, held it at 3200 K for 4.5 ps, cooled it to 1400 K in 9 ps and then to 100 K, and relaxed it. r²SCAN at 500 eV (PAW, Γ point, dipole correction) then relaxed it for up to 12 steps, towards 0.12 eV/Å. Atoms tagged 0 stayed where the potentials put them, and those tagged 2 moved as one body. The undoped stacks' and crystalline oxides' values were calculated beforehand in the DFT code, with the same PAW files. A threshold shift is the vacuum step of a blank, which is the same stack with a layer of HfO₂, less this stack's.", "check_against_measurements": "This method missed its check: for six elements, differences between mean shifts were 0.32 V off, where 0.25 was allowed and predicting no change gives 0.44. That supports a large change's direction, and not its size. The other quantities are unchecked. No measured shift was compared for B. No measured shift was compared for V.", "limits": "There is no silicon channel, gate metal or fixed charge, and the layer was put at the interface by hand. The potentials have no explicit long-range electrostatics. PET-MAD's energies favour large dipoles more than r²SCAN's do, so it probably exaggerates differences between layers. The slab's free faces can set its gap. The melt's height is fixed by an assumed volume for each oxide, which the added thickness mostly repeats.", "note": "This is one small glass. Its step scatters from glass to glass by 0.6 to 1.2 V, depending on the layer, so only the mean of many is a prediction. A state's shares are as the DFT code divides it among the atoms, and another division would give other shares.", "zero_of_the_shifts": "The blank only adds HfO₂ to HfO₂, which should shift nothing, yet its vacuum step lies 0.26 ± 0.05 V from that of the stack with no layer, for an unknown cause. So the zero of these shifts is unsure by about that much, and those from the blank were mostly more negative than the measured ones. This layer's mean shift is negative from the blank and positive from the stack with no layer, so the calculation doesn't show which way it moves a threshold.", "threshold_shift_of_all_cells_V": {"mean": -0.164, "standard_error": 0.074, "cells": 119, "mean_from_the_stack_with_no_layer": 0.111}, "r2SCAN": {"vacuum_step_hafnia_less_silica_eV": -1.765, "slab_gap_eV": 2.154, "highest_filled_state_shares": {"O": 0.94, "Si": 0.01, "Hf": 0.02, "V": 0.01, "B": 0.02}, "lowest_empty_state_shares": {"O": 0.21, "Si": 0.0, "Hf": 0.01, "V": 0.77, "B": 0.0}, "threshold_shift_V": 0.594, "largest_force_left_eV_per_angstrom": 0.093, "dopants": {"B": {"effective_coordination_number": 2.96, "oxygen_bond_angstrom": 1.366, "share_of_its_oxygens_on_Si": 0.42, "share_of_its_oxygens_on_Hf": 0.5}, "V": {"effective_coordination_number": 3.85, "oxygen_bond_angstrom": 1.723, "share_of_its_oxygens_on_Si": 0.0, "share_of_its_oxygens_on_Hf": 0.64}}, "Si_O_Si_bridges": 45, "oxygens_on_one_Si": 6, "O_O_bonds": 0}, "structure_from_the_learned_potentials": {"cell_angstrom": [10.5, 10.5, 29.0], "elements": "O O O O O Si Si O O O O O O O Si O O Si O O O Si Si Si Si O O Si O O O Si O Si O O O O O O O Si O O O Si O Si O O Si Si O O Si O Si O O Si Si O O O Si O Si O O Si O Si Hf Hf Hf Hf Hf O O O O Hf O O Hf O Hf Hf Hf O O O O Hf O Hf O O O O O O O O O O O O O O O Hf Hf O Hf O Hf O O O Hf O Hf O O O O Hf O Hf O Hf Hf Hf O O O O O O O O O Hf O O V B O O O B V O B O V O O O O O O O O V B O", "tags": "111011110011111000011110100010110000011011011000010000010010110001100001212121212122212122111222111222212211211212212212111122111111212212212211111111111111111111111111", "positions_angstrom": [[3.027, 8.638, 12.527], [2.586, 7.513, 10.219], [2.108, 4.638, 9.981], [6.349, 4.383, 5.644], [6.743, 8.728, 9.45], [3.473, 7.399, 11.576], [2.319, 4.648, 11.61], [5.077, 7.566, 11.344], [3.03, 7.819, 5.997], [0.044, 4.913, 8.375], [10.211, 0.384, 9.748], [7.893, 2.752, 14.113], [7.955, 1.282, 10.999], [0.145, 6.473, 14.512], [2.489, 10.086, 12.005], [4.617, 9.996, 6.165], [5.6, 1.878, 5.651], [1.66, 4.864, 8.431], [2.139, 3.711, 7.399], [3.203, 5.921, 12.115], [7.706, 7.041, 11.246], [6.956, 2.545, 11.229], [2.462, 8.838, 9.297], [7.954, 4.515, 5.909], [6.377, 7.404, 10.436], [3.749, 8.804, 8.346], [10.024, 2.492, 7.33], [2.183, 3.877, 5.778], [6.481, 3.009, 9.752], [4.959, 3.397, 7.724], [1.102, 10.386, 12.766], [10.342, 5.666, 13.143], [3.728, 3.622, 5.348], [8.817, 10.15, 6.045], [9.662, 0.844, 5.313], [1.021, 2.878, 5.183], [1.15, 9.013, 8.344], [5.62, 2.183, 12.072], [6.286, 6.411, 9.14], [2.187, 6.271, 7.836], [0.979, 4.676, 12.513], [4.083, 2.086, 11.566], [5.723, 0.973, 8.124], [9.638, 8.373, 9.858], [2.403, 10.046, 10.376], [6.803, 7.678, 8.196], [1.872, 5.429, 5.37], [10.202, 9.527, 8.827], [5.679, 7.827, 7.027], [3.516, 0.78, 12.318], [5.149, 3.364, 6.096], [10.038, 2.383, 5.703], [9.385, 9.998, 7.546], [8.171, 4.303, 7.524], [5.798, 0.552, 6.541], [4.093, 2.007, 9.93], [9.48, 3.697, 8.272], [8.848, 3.365, 5.163], [10.282, 1.733, 12.017], [4.233, 8.568, 6.832], [9.13, 7.82, 11.304], [9.445, 2.972, 9.736], [7.244, 10.468, 6.162], [8.555, 5.945, 5.392], [9.135, 7.288, 6.112], [3.168, 3.334, 12.004], [5.296, 2.339, 8.887], [8.223, 7.359, 7.47], [0.26, 7.228, 6.289], [1.817, 6.752, 6.325], [8.934, 8.699, 5.31], [9.507, 1.566, 10.587], [0.983, 1.435, 23.401], [5.046, 5.003, 19.662], [3.578, 3.185, 22.316], [10.45, 8.518, 19.769], [8.826, 6.685, 22.293], [3.876, 3.25, 20.223], [2.462, 4.934, 22.021], [5.72, 8.394, 15.813], [7.706, 4.936, 22.008], [7.545, 1.065, 15.054], [4.949, 3.189, 23.79], [7.391, 10.179, 23.826], [6.243, 1.433, 23.412], [9.098, 10.192, 20.072], [3.579, 6.687, 22.313], [8.21, 10.274, 18.025], [8.824, 10.185, 22.292], [2.135, 3.182, 23.837], [3.924, 4.472, 17.963], [1.357, 7.062, 19.555], [9.227, 8.361, 18.116], [6.243, 4.935, 23.41], [10.193, 3.184, 23.768], [0.988, 4.932, 23.403], [10.254, 0.614, 17.889], [4.33, 10.238, 20.136], [6.902, 1.082, 19.08], [4.988, 1.441, 21.831], [4.988, 8.435, 21.829], [7.392, 6.685, 23.824], [2.134, 6.685, 23.83], [5.49, 1.047, 15.492], [7.708, 8.434, 22.005], [10.235, 1.438, 21.811], [6.266, 6.716, 20.053], [9.45, 3.023, 19.736], [10.236, 8.439, 21.813], [4.252, 1.777, 17.792], [6.292, 3.431, 19.687], [6.245, 8.432, 23.408], [7.79, 2.979, 18.458], [7.391, 3.186, 23.826], [0.987, 8.436, 23.401], [3.638, 6.592, 20.181], [3.576, 10.188, 22.312], [4.947, 10.188, 23.784], [8.066, 1.691, 16.971], [2.133, 10.185, 23.834], [0.512, 0.237, 16.036], [9.128, 6.758, 20.133], [5.046, 1.591, 19.7], [3.331, 8.118, 18.529], [10.194, 6.686, 23.767], [4.947, 6.686, 23.789], [2.043, 1.78, 19.12], [5.011, 8.412, 19.634], [1.244, 9.937, 20.064], [10.079, 7.262, 16.225], [6.488, 3.685, 16.806], [10.192, 5.121, 19.374], [8.824, 3.186, 22.293], [0.336, 1.137, 19.772], [2.46, 1.437, 22.018], [10.236, 4.933, 21.815], [1.515, 4.344, 19.449], [2.462, 8.438, 22.02], [4.986, 4.94, 21.83], [8.31, 4.95, 18.462], [10.191, 10.191, 23.766], [7.707, 1.434, 22.015], [6.648, 8.836, 18.515], [7.615, 6.898, 18.527], [7.727, 3.757, 11.961], [10.152, 6.755, 11.934], [2.427, 3.348, 18.412], [8.245, 3.725, 13.234], [8.857, 9.068, 12.322], [7.974, 6.946, 16.364], [7.423, 7.866, 13.803], [0.175, 0.876, 13.023], [6.623, 7.246, 15.233], [2.498, 0.892, 15.812], [7.84, 9.103, 13.247], [10.21, 0.969, 14.312], [4.031, 1.707, 16.09], [5.602, 5.736, 15.17], [0.017, 5.966, 17.583], [7.274, 10.245, 13.611], [0.757, 8.853, 16.155], [9.08, 4.746, 13.577], [4.121, 3.396, 15.663], [1.611, 3.296, 17.038], [5.795, 5.914, 17.808], [5.216, 4.669, 16.531], [2.683, 7.251, 19.334], [8.638, 10.023, 16.034]]}, "structure_after_r2SCAN": {"cell_angstrom": [10.5, 10.5, 29.0], "elements": "O O O O O Si Si O O O O O O O Si O O Si O O O Si Si Si Si O O Si O O O Si O Si O O O O O O O Si O O O Si O Si O O Si Si O O Si O Si O O Si Si O O O Si O Si O O Si O Si Hf Hf Hf Hf Hf O O O O Hf O O Hf O Hf Hf Hf O O O O Hf O Hf O O O O O O O O O O O O O O O Hf Hf O Hf O Hf O O O Hf O Hf O O O O Hf O Hf O Hf Hf Hf O O O O O O O O O Hf O O V B O O O B V O B O V O O O O O O O O V B O", "tags": "111011110011111000011110100010110000011011011000010000010010110001100001212121212122212122111222111222212211211212212212111122111111212212212211111111111111111111111111", "positions_angstrom": [[3.073, 8.628, 12.52], [2.61, 7.522, 10.218], [2.135, 4.622, 9.97], [6.349, 4.383, 5.644], [6.75, 8.759, 9.427], [3.524, 7.392, 11.554], [2.366, 4.632, 11.591], [5.12, 7.602, 11.337], [3.03, 7.819, 5.997], [0.044, 4.913, 8.375], [10.18, 0.356, 9.774], [8.188, 3.009, 13.959], [8.038, 1.418, 11.133], [0.45, 6.706, 14.365], [2.665, 10.115, 12.001], [4.617, 9.996, 6.165], [5.6, 1.878, 5.651], [1.66, 4.864, 8.431], [2.139, 3.711, 7.399], [3.297, 5.889, 12.061], [7.76, 7.19, 11.314], [7.051, 2.711, 11.227], [2.464, 8.847, 9.298], [7.954, 4.515, 5.909], [6.439, 7.464, 10.454], [3.749, 8.804, 8.346], [10.024, 2.492, 7.33], [2.183, 3.877, 5.778], [6.59, 3.004, 9.699], [4.959, 3.397, 7.724], [1.394, 10.602, 12.882], [10.497, 5.859, 13.069], [3.728, 3.622, 5.348], [8.817, 10.15, 6.045], [9.662, 0.844, 5.313], [1.021, 2.878, 5.183], [1.15, 9.013, 8.344], [5.698, 2.445, 12.086], [6.357, 6.427, 9.19], [2.187, 6.271, 7.836], [1.03, 4.738, 12.492], [4.195, 2.141, 11.571], [5.723, 0.973, 8.124], [9.616, 8.31, 9.721], [2.41, 10.054, 10.393], [6.803, 7.678, 8.196], [1.872, 5.429, 5.37], [10.202, 9.527, 8.827], [5.679, 7.827, 7.027], [3.815, 0.717, 12.231], [5.149, 3.364, 6.096], [10.038, 2.383, 5.703], [9.385, 9.998, 7.546], [8.171, 4.303, 7.524], [5.798, 0.552, 6.541], [4.18, 2.071, 9.947], [9.48, 3.697, 8.272], [8.848, 3.365, 5.163], [10.486, 1.804, 11.932], [4.233, 8.568, 6.832], [9.224, 7.885, 11.224], [9.488, 2.975, 9.728], [7.244, 10.468, 6.162], [8.555, 5.945, 5.392], [9.135, 7.288, 6.112], [3.122, 3.264, 12.017], [5.36, 2.358, 8.879], [8.223, 7.359, 7.47], [0.26, 7.228, 6.289], [1.817, 6.752, 6.325], [8.934, 8.699, 5.31], [9.565, 1.592, 10.6], [1.803, 1.8, 23.249], [5.832, 5.347, 19.511], [4.397, 3.55, 22.164], [11.261, 8.878, 19.622], [9.646, 7.05, 22.14], [4.666, 3.613, 20.072], [3.281, 5.299, 21.868], [6.29, 8.666, 15.862], [8.526, 5.301, 21.856], [8.298, 1.344, 14.975], [5.768, 3.554, 23.637], [8.21, 10.544, 23.674], [7.062, 1.798, 23.26], [9.88, 10.547, 19.926], [4.398, 7.052, 22.161], [8.978, 10.582, 17.896], [9.644, 10.55, 22.14], [2.954, 3.548, 23.685], [4.692, 4.802, 17.804], [2.164, 7.446, 19.362], [10.013, 8.692, 17.987], [7.063, 5.3, 23.257], [11.012, 3.55, 23.616], [1.807, 5.298, 23.25], [11.098, 0.833, 17.712], [5.135, 10.594, 19.994], [7.646, 1.436, 18.871], [5.807, 1.806, 21.678], [5.808, 8.8, 21.677], [8.211, 7.05, 23.671], [2.953, 7.05, 23.677], [6.228, 1.272, 15.52], [8.527, 8.799, 21.853], [11.054, 1.803, 21.659], [7.049, 7.063, 19.934], [10.256, 3.349, 19.553], [11.055, 8.804, 21.661], [4.916, 2.126, 17.695], [7.084, 3.774, 19.545], [7.064, 8.798, 23.255], [8.573, 3.324, 18.286], [8.211, 3.551, 23.673], [1.806, 8.801, 23.248], [4.431, 6.955, 20.016], [4.396, 10.553, 22.16], [5.767, 10.553, 23.632], [8.961, 2.015, 16.828], [2.952, 10.551, 23.681], [1.272, 0.565, 15.841], [9.944, 7.111, 19.99], [5.828, 1.951, 19.551], [4.144, 8.487, 18.362], [11.013, 7.051, 23.615], [5.767, 7.052, 23.637], [2.79, 2.181, 19.053], [5.81, 8.769, 19.492], [2.022, 10.312, 19.957], [10.704, 7.653, 16.078], [7.28, 3.995, 16.673], [10.989, 5.479, 19.182], [9.644, 3.551, 22.141], [1.081, 1.484, 19.601], [3.279, 1.802, 21.866], [11.055, 5.298, 21.663], [2.327, 4.761, 19.229], [3.282, 8.804, 21.867], [5.805, 5.305, 21.678], [9.096, 5.288, 18.334], [11.011, 10.556, 23.614], [8.526, 1.8, 21.862], [7.445, 9.172, 18.413], [8.394, 7.224, 18.426], [7.811, 4.001, 11.849], [10.316, 6.874, 11.807], [3.201, 3.673, 18.243], [8.381, 4.031, 13.103], [9.146, 9.25, 12.112], [8.631, 7.281, 16.293], [7.906, 8.153, 13.78], [0.459, 1.108, 13.0], [7.207, 7.547, 15.245], [3.226, 1.186, 15.624], [8.278, 9.36, 13.168], [10.567, 1.36, 14.303], [4.769, 1.981, 15.984], [6.227, 6.032, 15.077], [0.753, 6.349, 17.397], [7.848, 10.534, 13.587], [1.454, 9.184, 15.86], [9.125, 5.116, 13.47], [4.91, 3.642, 15.521], [2.371, 3.561, 16.877], [6.568, 6.22, 17.695], [5.961, 4.938, 16.416], [3.491, 7.62, 19.158], [9.251, 10.193, 15.954]]}, "run_times": ["melt and quench of 2 cells with the learned potential PET-MAD, 64 runs (168 atoms): 3,073 to 8,856 s each on 4 vCPUs (AMD EPYC, Intel Xeon).", "r²SCAN relaxation, 128 runs (168 atoms): 133 to 904 s each on 16 vCPUs (AMD EPYC, Intel Xeon).", "HSE06 single point, 4 runs (168 atoms): 426 to 1,150 s each on 16 vCPUs (AMD EPYC, Intel Xeon)."]}